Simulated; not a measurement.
{"formula": "CsK2VF6", "space_group": "P2_1/c", "property": "Bader charges", "method": {"name": "r²SCAN+U (U = 1 eV on V), with Bader's analysis of the density", "program": "our DFT code", "known_error": "In our tests on over 100 crystals, our DFT code's and VASP's mean charges of an element differed by 0.01 e in the median, and by about 0.3 e at most, in perchlorates, where our DFT code's match a calculation with all the electrons."}, "notes": ["A Bader charge is not an oxidation state: in a salt it's usually smaller, and in an alloy it also counts how the atoms share the space.", "Our own script averages the atoms' charges, and gives any maximum of the density on a bond between two like atoms of a non-metal or metalloid to those atoms.", "The remaining notes are on the crystal's structure and ground state.", "In our tests on five chlorides and bromides, the gap in r²SCAN with a U was up to 1.5 eV too narrow. We have tested no fluoride, whose gap may be several eV too narrow.", "r²SCAN+U can choose the wrong magnetic order, or give one to a crystal that really has none."], "caution": "The crystal's structure or ground state is in some doubt; see the notes after the results.", "structure": {"cell": {"a": 6.198, "b": 6.779, "c": 10.615, "beta": 124.31}, "sites": [["Cs", "2a", 0, 0, 0], ["K", "4e", 0.218, 0.0279, 0.7274], ["V", "2d", 0.5, 0, 0.5], ["F", "4e", 0.2159, 0.1479, 0.4823], ["F", "4e", 0.2467, 0.7101, 0.8784], ["F", "4e", 0.4355, 0.1245, 0.3155]], "relaxed_in": "r²SCAN+U (U = 1 eV on V)", "starting_structure": "a calculated one from the Alexandria database"}, "values": {"mean_charges_e": {"Cs": 0.93, "K": 0.9, "V": 2.12, "F": -0.81}, "mean_basin_volumes_Å3": {"Cs": 35.8, "K": 19.7, "V": 7.8, "F": 16.5}}, "ground_state": {"method": "r²SCAN+U", "program": "our DFT code", "energy_above_hull_meV_per_atom": 46, "magnetic_order": "ferromagnetic", "kind_of_order_is_decided_in_this_method": false}, "notes_on_the_results": {"notes": ["The remaining notes are on the crystal's structure and ground state.", "The magnetic order is undecided, since the lowest states are too close to rank with confidence."]}, "run_times": {"this_property": ["Our DFT code, r²SCAN+U single point with Bader charges (20 atoms, 120 k-points, spin-polarised): 85 s on 16 vCPUs (Intel Xeon)."]}}